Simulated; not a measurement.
{"formula": "Rb4U3SnO12", "space_group": "Im-3m", "property": "refractive index and optical absorption", "method": {"name": "r²SCAN by independent particles, moved to HSE06's gap, without excitons, local fields, phonons or spin–orbit coupling", "program": "dft", "known_error": "In our tests on 54 crystals with direct gaps over 1.2 eV, it missed the refractive index measured below the gap by 3% on average, while Abbe numbers were about a quarter too high, and absorption near the edge was often only half the measured."}, "notes": ["The onsets share the error of HSE06's gap. In our three tests on gaps that end in an empty f level, HSE06 without spin–orbit coupling lay 0 to 1.1 eV above the measured optical gap.", "The remaining notes are on the crystal's structure and ground state.", "Where empty 5f levels set the gap, that in r²SCAN can be far narrower than a hybrid functional's, and we haven't tested it against measurement.", "With spin–orbit coupling a gap in r²SCAN is usually too narrow, so it needn't be nearer the real one than the gap without."], "caution": "Some of these results are doubtful; see the notes after them.", "structure": {"cell": {"a": 8.737}, "sites": [["Rb", "8c", 0.25, 0.25, 0.25], ["U", "6b", 0, 0.5, 0.5], ["Sn", "2a", 0, 0, 0], ["O", "12d", 0.25, 0, 0.5], ["O", "12e", 0.2774, 0, 0]], "relaxed_in": "r²SCAN", "starting_structure": "a calculated one from the Alexandria database"}, "values": {"refractive_index_at_long_wavelengths": 2.16, "electronic_permittivity": 4.65, "refractive_index_at_589_nm": 2.26, "abbe_number": null, "onset_of_direct_absorption_at_1_per_μm_eV": 3.14, "onset_above_band_gap_eV": 0.64, "onset_of_direct_absorption_at_10_per_μm_eV": 3.2, "direct_absorption_at_589_nm_per_μm": 0, "efficiency_of_an_ideal_solar_cell_0.5_μm_thick_by_direct_absorption_percent": 3.3}, "ground_state": {"method": "r²SCAN", "program": "dft", "energy_above_hull_meV_per_atom": 79, "magnetic_order": "none"}, "notes_on_the_results": {"notes": ["Every transition is moved up by 1.35 eV, which makes the least direct gap 2.53 eV, as in HSE06. The band gap in HSE06 is 2.50 eV, and without phonons nothing is absorbed between the two. The calculated cell is nearly 4 copies of a smaller one, whose bands it folds together, so the least direct gap here may be an indirect gap of that smaller cell.", "The transition across r²SCAN's least direct gap, at H in this cell's folded zone, is forbidden or nearly so: its Kane energy 2|p|²/m is under 0.01 eV. The first transition at that point whose mean Kane energy is 1 eV or more lies 0.64 eV higher.", "Direct absorption that is under 1 per μm, but can still matter in a thick piece, begins at the least direct gap of 2.53 eV.", "Up to 10 eV, the mean ε₂, smoothed by 0.1 eV, has peaks of 1.4 at 3.3 eV, 10 at 4.7 eV, 4.1 at 6.8 eV and 5.1 at 7.9 eV.", "The index rises by 0.0991 from 656 to 486 nm, for an Abbe number of 12.8, which doesn't count, since the crystal absorbs at or near those wavelengths.", "Sunlight (AM1.5G) offers 6.2 mA/cm² above the band gap of 2.50 eV, of which a film 500 nm thick on a mirror, with no reflection at its front, absorbs 1.6. With only the radiative loss of a perfect absorber with that gap, a film's efficiency would be 3.3%. That is as uncertain as the absorption near the edge.", "The shift exceeds the gap that it corrects, so the strength of the absorption near the edge is uncertain. With an empty 5f shell, the real absorption can begin far under HSE06's gap. UO₃'s begins about 1 eV under it (Wei et al., Chem. Sci. 16, 6744, 2025), and uranyl salts absorb from 2.5 eV (Skrodzki et al., Sci. Rep. 8, 11629, 2018), though our HSE06 gives UO₂F₂ a gap of 5.0 eV. If p, d or f levels of uranium form a band edge, spin–orbit coupling mixes them, which can brighten a weak or forbidden transition, though not one that parity forbids. r²SCAN misplaces the f levels of uranium, so the transitions from or to them are unreliable.", "Spin–orbit coupling, which is left out, narrows the band gap by 0.36 eV, and may move the onsets by as much. A solar cell's efficiency could be far from this one."]}, "run_times": {"this_property": ["HSE06 single point (20 atoms, 4×4×4 k-mesh): 73 s on 16 vCPUs (Intel Xeon).", "r²SCAN single point with independent-particle optics (20 atoms, 4×4×4 k-mesh, 186 bands, k·p interpolation between the k-points): 1.7 min on 4 vCPUs (Intel Xeon).", "r²SCAN single point with independent-particle optics (20 atoms, 4×4×4 k-mesh, 1 k-point for the optics, 63 empty bands): 28 s on 4 vCPUs (Intel Xeon).", "Together these used 28 vCPU-minutes."]}}